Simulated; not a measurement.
{"formula": "Sr2Sn", "space_group": "Pnma", "property": "point defect", "of": {"defect": "V on Sr's site", "site": ["Sr", "4c", 0.1544, 0.25, 0.5745]}, "method": {"name": "r²SCAN supercell at one k-point, searched from several starting structures in PBEsol, corrected for its size, and set against HSE06's band edges", "program": "VASP 6.6.1, with our DFT code for the band edges and the permittivity, and pydefect 0.10.1 for the correction", "known_error": "Twenty-nine levels of Ti to Cu, nearly all in tetrahedral semiconductors, were 0.2 eV from measured ones on average, but both in gaps of over 3.5 eV were 0.8 too high; formation energies were 0.5 eV off for Schottky and Frenkel pairs, nearly all in halides, and a like calculation of neutral oxygen vacancies was 0.8 eV off."}, "notes": ["Where V has a partly filled d or f shell, its levels are less sure, since r²SCAN misplaces such a shell."], "caution": "Some of these results are doubtful; see the notes after them.", "values": {"host_band_gap_eV": 0.59, "stable_charges": [1, 0, -1], "transition_levels": [{"charges": "+1/0", "above_valence_band_eV": 0.09, "below_conduction_band_eV": 0.5}, {"charges": "0/-1", "above_valence_band_eV": 0.58, "below_conduction_band_eV": 0.02}], "formation_energy_with_fermi_level_at_valence_band_top_eV": {"+3": 2.42, "+2": 1.76, "+1": 1.56, "0": 1.65, "-1": 2.23, "-2": 3.11, "-3": 4.28}, "formation_energy_with_fermi_level_in_mid_gap_eV": 1.65, "growth_for_these_energies": {"favours_the_defect": "most", "chemical_potentials_from_elements_at_0_K_eV": {"V": 0.0, "Sr": -0.67}, "in_equilibrium_with": ["elemental V", "solid SrSn from the Materials Project"]}, "unpaired_electrons": {"+1": 2, "0": 3, "-1": 4}}, "structure": {"cell": {"a": 8.462, "b": 5.377, "c": 10.102}, "sites": [["Sr", "4c", 0.0205, 0.25, 0.1793], ["Sr", "4c", 0.1544, 0.25, 0.5745], ["Sn", "4c", 0.2518, 0.25, 0.8941]], "relaxed_in": "r²SCAN", "starting_structure": "a measured one from the Crystallography Open Database"}, "ground_state": {"method": "r²SCAN", "program": "our DFT code", "energy_above_hull_meV_per_atom": 0, "magnetic_order": "none"}, "notes_on_the_results": {"notes": ["Charges from +3 to −3 were calculated, in a supercell of 48 atoms whose images lie 13.2 Å apart. There, at one mean-value k-point, away from Γ, VASP relaxed 42 defect structures with PBEsol, and then, with r²SCAN, the best at each charge that the defect held. A relaxation stops, often at its first step in the second functional, once it is predicted to gain under 4 meV more in the first or 8 meV in the second, and that gain is counted. One that runs out of steps may have up to 50 meV left. The size correction (after Kumagai and Oba) uses a static permittivity of 21 to 25 by axis, from our DFT code's perturbation theory with r²SCAN. That functional gives this crystal a direct gap of only 0.52 eV, so the permittivity is a rough one, from a coarse k-mesh that avoids the points of high symmetry. Of two sites it is on the one that is lowest at a charge of +3, by 1.47 eV in PBEsol. Its other charges were started only there, and on another site its levels may differ.", "Aligned by the mean electrostatic potential, HSE06's valence-band top lies 0.10 eV below r²SCAN's, and its conduction-band bottom 0.03 eV below r²SCAN's, whose gap is 0.52 eV with the supercell's settings. These values leave out spin–orbit coupling, which narrows the ground state's gap by 0.02 eV. Unless it is said below, a deep level stays put while those edges move, so its depth changes by that edge's shift.", "At a charge of +1, with two unpaired electrons and 85% of the atoms' spin on one V, it has 4 Sn at 2.91 to 3.09 Å and 7 Sr at 3.79 to 4.06 Å, where Sr had 4 Sn at 3.33 to 3.42 Å and 7 Sr at 3.95 to 4.04 Å. At a charge of 0, with three unpaired electrons and 91% of the atoms' spin on one V, it has 4 Sn at 2.96 to 3.23 Å and 7 Sr at 3.73 to 4.00 Å, where Sr had 4 Sn at 3.33 to 3.42 Å and 7 Sr at 3.95 to 4.04 Å. At a charge of −1, with four unpaired electrons and 90% of the atoms' spin on one V, it has 4 Sn at 3.02 to 3.33 Å and 7 Sr at 3.77 to 3.84 Å, where Sr had 4 Sn at 3.33 to 3.42 Å and 7 Sr at 3.95 to 4.04 Å.", "At a charge of +3, +2 and −3, where it isn't stable, the last carriers may be the band's own, which only so small a cell holds near the defect. The level (+1/0) lies inside r²SCAN's own valence band, and would leave the gap if it moved with that edge to HSE06's. The level (+1/0) lies so near the valence-band top that the charge +1 may not be stable. The level (0/−1) lies so near the conduction-band bottom that the charge −1 may not be stable. Only the nearest neighbours are listed, so longer bonds may be left out.", "The remaining notes are on the crystal's structure and ground state.", "Learned potentials relaxed some other structures of this formula and put them higher, and DFT didn't calculate them, so one may still be lower.", "At its size, the gap in r²SCAN is typically 20 to 40% too narrow, by our tests, and can be under half the real one."]}, "run_times": {"this_property": ["Our DFT code, r²SCAN single point, 2 runs (12 atoms): 14 s (24 k-points) and 25 s (90 k-points) on 4 vCPUs (Intel Xeon).", "Our DFT code, HSE06 single point with band energies (12 atoms, 32 k-points, bands at 2 k-points): 91 s on 32 vCPUs (AMD EPYC).", "Our DFT code, r²SCAN single point with band energies (12 atoms, 54 k-points, bands at 4 k-points): 20 s on 4 vCPUs (Intel Xeon).", "Our DFT code, r²SCAN DFPT permittivity and Born charges with their ground state (12 atoms, 24 k-points): 2.7 min on 16 vCPUs (AMD EPYC).", "Our DFT code, r²SCAN DFPT Γ-point phonons with their ground state (12 atoms, 24 k-points): 6.1 min on 16 vCPUs (AMD EPYC).", "pydefect, finite-size charge corrections, 44 runs: 2 to 3 s each on 4 vCPUs (AMD EPYC), summing to 1.7 min.", "Its runs, timed or not, include those on the perfect crystal, and any on an element, but not those behind its hull of competing phases."]}}